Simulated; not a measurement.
{"series": "A free film of polar orthorhombic (Pca2₁) Hf0.5Zr0.5O2 with (010) faces, 6 layers of cations thick, at its crystal's own lattice, with n × (H2O taken up) on each face of the cell", "what_changes": "the number n", "about": "These values are gathered from the members' own records, and the series may have further members that aren't given here. A pair of members is compared in the methods that have both. The methods disagree on it if two put it in opposite orders, each by more than any stated margin, and it's otherwise too close to tell if one is within that margin. Signs are counted likewise. A percentage is null where the mean size is within the margin. Agreement between methods doesn't show that they're right.", "quantities": [{"quantity": "the mean surface energy of its two faces, against free H2O at 0 K, in J/m²", "methods_and_checks": ["Single points, in VASP unless another code is named, on r²SCAN+rVV10 structures that the learned potential PET-MAD searched, at 0 K with static nuclei. One-shot HSE06 is HSE06's energy and levels on r²SCAN+rVV10's orbitals, without self-consistency. r²SCAN+rVV10's adsorption energies of water, with no vibrations, against 10 heats measured on oxides' powders: 39% off on average (our mark is 25%), and 10 are too large in size; the changes between them are 59% off (mark 50%), and 26 of 33 go the right way. This missed our marks. r²SCAN+rVV10's adsorption energies of water and ammonia, with no vibrations, against 6 from thermal desorption off single faces of TiO2 and MgO: 24% off on average (our mark is 25%), and 5 are too large in size; the changes between them are 40% off (mark 50%), and 6 of 6 go the right way. This met our marks. r²SCAN+rVV10's surface energies with water, against 7 measured on powders: 62% off on average (our mark is 25%), and 0 are too large in size; the changes between them are 92% off (mark 50%), and 13 of 17 go the right way. This missed our marks. A search with twice the effort, from another seed, found a lower form, by over 0.02 J/m², in 3 of 34 films with an ending or moved ions that keep their phase. The largest gain was 0.09 J/m², or 8% of their mean surface energy. The records give the forms so found, but a film with no such start may have missed as much."], "members": [{"member": "n = 1", "note": "The bare film that its change counts from is only metastable, 0.40 J/m² over one that has left the phase, in r²SCAN+rVV10.", "r²SCAN+rVV10": 0.971, "r²SCAN": 0.817, "PBEsol": 0.702, "LDA": 0.681, "one-shot HSE06": 0.784, "HSE06": 0.779}, {"member": "n = 2", "note": "The bare film that its change counts from is only metastable, 0.40 J/m² over one that has left the phase, in r²SCAN+rVV10.", "r²SCAN+rVV10": -0.132, "r²SCAN": -0.173, "PBEsol": -0.187, "LDA": -0.476, "one-shot HSE06": -0.06, "HSE06": -0.064}, {"member": "n = 3", "note": "The bare film that its change counts from is only metastable, 0.40 J/m² over one that has left the phase, in r²SCAN+rVV10. Some of its molecules are on no cation, and its levels depend on how those are turned, so they aren't compared.", "r²SCAN+rVV10": -0.547, "r²SCAN": -0.518, "PBEsol": -0.577, "LDA": -1.046, "one-shot HSE06": -0.329, "HSE06": -0.338}, {"member": "n = 4", "note": "The bare film that its change counts from is only metastable, 0.40 J/m² over one that has left the phase, in r²SCAN+rVV10. Some of its molecules are on no cation, and its levels depend on how those are turned, so they aren't compared.", "r²SCAN+rVV10": -1.038, "r²SCAN": -0.933, "PBEsol": -1.089, "LDA": -1.825, "one-shot HSE06": -0.657, "HSE06": -0.67}], "agreement": {"margin": 0.02, "all methods": {"on_each_member's_sign": {"agree": 4, "disagree": 0}, "on_each_pair's_order": {"agree": 6, "disagree": 0}}, "r²SCAN against r²SCAN+rVV10": {"on_each_member's_sign": {"agree": 4, "disagree": 0}, "on_each_pair's_order": {"agree": 6, "disagree": 0}, "mean_difference": -0.0152, "mean_absolute_difference_as_percent_of_the_mean_size": 12.2, "mean_absolute_difference_in_changes_between_members_as_percent_of_their_mean_size": 13.1}, "PBEsol against r²SCAN+rVV10": {"on_each_member's_sign": {"agree": 4, "disagree": 0}, "on_each_pair's_order": {"agree": 6, "disagree": 0}, "mean_difference": -0.101, "mean_absolute_difference_as_percent_of_the_mean_size": 15.1, "mean_absolute_difference_in_changes_between_members_as_percent_of_their_mean_size": 11.2}, "LDA against r²SCAN+rVV10": {"on_each_member's_sign": {"agree": 4, "disagree": 0}, "on_each_pair's_order": {"agree": 6, "disagree": 0}, "mean_difference": -0.48, "mean_absolute_difference_as_percent_of_the_mean_size": 71.4, "mean_absolute_difference_in_changes_between_members_as_percent_of_their_mean_size": 25.6}, "one-shot HSE06 against r²SCAN+rVV10": {"on_each_member's_sign": {"agree": 4, "disagree": 0}, "on_each_pair's_order": {"agree": 6, "disagree": 0}, "mean_difference": 0.121, "mean_absolute_difference_as_percent_of_the_mean_size": 31.9, "mean_absolute_difference_in_changes_between_members_as_percent_of_their_mean_size": 28.7}, "HSE06 against r²SCAN+rVV10": {"on_each_member's_sign": {"agree": 4, "disagree": 0}, "on_each_pair's_order": {"agree": 6, "disagree": 0}, "mean_difference": 0.113, "mean_absolute_difference_as_percent_of_the_mean_size": 31.1, "mean_absolute_difference_in_changes_between_members_as_percent_of_their_mean_size": 28.3}}}, {"quantity": "the film's energy over the compound's usual crystal, against free H2O at 0 K, in meV per cation", "methods_and_checks": ["Single points, in VASP unless another code is named, on r²SCAN+rVV10 structures that the learned potential PET-MAD searched, at 0 K with static nuclei. One-shot HSE06 is HSE06's energy and levels on r²SCAN+rVV10's orbitals, without self-consistency. r²SCAN+rVV10's adsorption energies of water, with no vibrations, against 10 heats measured on oxides' powders: 39% off on average (our mark is 25%), and 10 are too large in size; the changes between them are 59% off (mark 50%), and 26 of 33 go the right way. This missed our marks. r²SCAN+rVV10's adsorption energies of water and ammonia, with no vibrations, against 6 from thermal desorption off single faces of TiO2 and MgO: 24% off on average (our mark is 25%), and 5 are too large in size; the changes between them are 40% off (mark 50%), and 6 of 6 go the right way. This met our marks. r²SCAN+rVV10's surface energies with water, against 7 measured on powders: 62% off on average (our mark is 25%), and 0 are too large in size; the changes between them are 92% off (mark 50%), and 13 of 17 go the right way. This missed our marks. A search with twice the effort, from another seed, found a lower form, by over 0.02 J/m², in 3 of 34 films with an ending or moved ions that keep their phase. The largest gain was 0.09 J/m², or 8% of their mean surface energy. The records give the forms so found, but a film with no such start may have missed as much."], "members": [{"member": "n = 1", "note": "The bare film that its change counts from is only metastable, 0.40 J/m² over one that has left the phase, in r²SCAN+rVV10.", "r²SCAN+rVV10": 306.9, "r²SCAN": 280.4, "PBEsol": 249.3, "LDA": 231.5, "one-shot HSE06": 282.6, "HSE06": 281.8}, {"member": "n = 2", "note": "The bare film that its change counts from is only metastable, 0.40 J/m² over one that has left the phase, in r²SCAN+rVV10.", "r²SCAN+rVV10": 2.1, "r²SCAN": 6.9, "PBEsol": 3.6, "LDA": -88.3, "one-shot HSE06": 49.6, "HSE06": 48.8}, {"member": "n = 3", "note": "The bare film that its change counts from is only metastable, 0.40 J/m² over one that has left the phase, in r²SCAN+rVV10. Some of its molecules are on no cation, and its levels depend on how those are turned, so they aren't compared.", "r²SCAN+rVV10": -112.5, "r²SCAN": -88.5, "PBEsol": -104.3, "LDA": -245.8, "one-shot HSE06": -24.8, "HSE06": -26.8}, {"member": "n = 4", "note": "The bare film that its change counts from is only metastable, 0.40 J/m² over one that has left the phase, in r²SCAN+rVV10. Some of its molecules are on no cation, and its levels depend on how those are turned, so they aren't compared.", "r²SCAN+rVV10": -248.0, "r²SCAN": -203.3, "PBEsol": -245.7, "LDA": -460.9, "one-shot HSE06": -115.3, "HSE06": -118.6}], "agreement": {"margin": 3.0, "all methods": {"on_each_member's_sign": {"agree": 3, "disagree": 1}, "on_each_pair's_order": {"agree": 6, "disagree": 0}}, "r²SCAN against r²SCAN+rVV10": {"on_each_member's_sign": {"agree": 3, "disagree": 0, "too_close_to_tell": 1}, "on_each_pair's_order": {"agree": 6, "disagree": 0}, "mean_difference": 11.7, "mean_absolute_difference_as_percent_of_the_mean_size": 14.9, "mean_absolute_difference_in_changes_between_members_as_percent_of_their_mean_size": 13.1}, "PBEsol against r²SCAN+rVV10": {"on_each_member's_sign": {"agree": 3, "disagree": 0, "too_close_to_tell": 1}, "on_each_pair's_order": {"agree": 6, "disagree": 0}, "mean_difference": -11.4, "mean_absolute_difference_as_percent_of_the_mean_size": 10.4, "mean_absolute_difference_in_changes_between_members_as_percent_of_their_mean_size": 11.1}, "LDA against r²SCAN+rVV10": {"on_each_member's_sign": {"agree": 3, "disagree": 0, "too_close_to_tell": 1}, "on_each_pair's_order": {"agree": 6, "disagree": 0}, "mean_difference": -128.0, "mean_absolute_difference_as_percent_of_the_mean_size": 76.5, "mean_absolute_difference_in_changes_between_members_as_percent_of_their_mean_size": 25.6}, "one-shot HSE06 against r²SCAN+rVV10": {"on_each_member's_sign": {"agree": 3, "disagree": 0, "too_close_to_tell": 1}, "on_each_pair's_order": {"agree": 6, "disagree": 0}, "mean_difference": 60.9, "mean_absolute_difference_as_percent_of_the_mean_size": 43.6, "mean_absolute_difference_in_changes_between_members_as_percent_of_their_mean_size": 28.7}, "HSE06 against r²SCAN+rVV10": {"on_each_member's_sign": {"agree": 3, "disagree": 0, "too_close_to_tell": 1}, "on_each_pair's_order": {"agree": 6, "disagree": 0}, "mean_difference": 59.2, "mean_absolute_difference_as_percent_of_the_mean_size": 42.9, "mean_absolute_difference_in_changes_between_members_as_percent_of_their_mean_size": 28.2}}}, {"quantity": "the film's gap, in eV", "methods_and_checks": ["Single points, in VASP unless another code is named, on r²SCAN+rVV10 structures that the learned potential PET-MAD searched, at 0 K with static nuclei. One-shot HSE06 is HSE06's energy and levels on r²SCAN+rVV10's orbitals, without self-consistency. The crystals' ionisation energies in HSE06, one-shot or self-consistent, against 9 from photoemission on oxides and GaN: 7% off on average (our mark is 10%), and 3 are too large in size; the changes between them are 71% off (mark 50%), and 24 of 27 go the right way. This missed our marks. A search with twice the effort, from another seed, found a lower form, by over 0.02 J/m², in 3 of 34 films with an ending or moved ions that keep their phase. The largest gain was 0.09 J/m², or 8% of their mean surface energy. The records give the forms so found, but a film with no such start may have missed as much. With hydrogen on the faces, the levels depend on which of several nearly tied arrangements is lowest. In 33 of our first 94 watered films with several forms, those within 0.1 eV of each other differed by over 0.5 eV in the vacuum's step, and by up to 1.9 eV, or 30% of an ionisation energy. One-shot gaps are wider than self-consistent ones by 10% in TiO2, 32% in CeO2, and within 5% of them in our other compounds that had both."], "members": [{"member": "n = 1", "note": "The bare film that its change counts from is only metastable, 0.40 J/m² over one that has left the phase, in r²SCAN+rVV10.", "r²SCAN+rVV10": 4.49, "one-shot HSE06": 5.74, "HSE06": 5.63}, {"member": "n = 2", "note": "The bare film that its change counts from is only metastable, 0.40 J/m² over one that has left the phase, in r²SCAN+rVV10.", "r²SCAN+rVV10": 4.58, "one-shot HSE06": 5.87, "HSE06": 5.77}, {"member": "n = 3", "note": "The bare film that its change counts from is only metastable, 0.40 J/m² over one that has left the phase, in r²SCAN+rVV10. Some of its molecules are on no cation, and its levels depend on how those are turned, so they aren't compared."}, {"member": "n = 4", "note": "The bare film that its change counts from is only metastable, 0.40 J/m² over one that has left the phase, in r²SCAN+rVV10. Some of its molecules are on no cation, and its levels depend on how those are turned, so they aren't compared."}], "agreement": {"margin": 0.05, "all methods": {"on_each_member's_sign": {"agree": 2, "disagree": 0}, "on_each_pair's_order": {"agree": 1, "disagree": 0}}, "one-shot HSE06 against r²SCAN+rVV10": {"on_each_member's_sign": {"agree": 2, "disagree": 0}, "on_each_pair's_order": {"agree": 1, "disagree": 0}, "mean_difference": 1.27, "mean_absolute_difference_as_percent_of_the_mean_size": 28.0, "mean_absolute_difference_in_changes_between_members_as_percent_of_their_mean_size": 44.4}, "HSE06 against r²SCAN+rVV10": {"on_each_member's_sign": {"agree": 2, "disagree": 0}, "on_each_pair's_order": {"agree": 1, "disagree": 0}, "mean_difference": 1.16, "mean_absolute_difference_as_percent_of_the_mean_size": 25.7, "mean_absolute_difference_in_changes_between_members_as_percent_of_their_mean_size": 55.6}}}, {"quantity": "the crystal's ionisation energy through the film's faces, as their mean, in eV", "methods_and_checks": ["Single points, in VASP unless another code is named, on r²SCAN+rVV10 structures that the learned potential PET-MAD searched, at 0 K with static nuclei. One-shot HSE06 is HSE06's energy and levels on r²SCAN+rVV10's orbitals, without self-consistency. The crystals' ionisation energies in HSE06, one-shot or self-consistent, against 9 from photoemission on oxides and GaN: 7% off on average (our mark is 10%), and 3 are too large in size; the changes between them are 71% off (mark 50%), and 24 of 27 go the right way. This missed our marks. A search with twice the effort, from another seed, found a lower form, by over 0.02 J/m², in 3 of 34 films with an ending or moved ions that keep their phase. The largest gain was 0.09 J/m², or 8% of their mean surface energy. The records give the forms so found, but a film with no such start may have missed as much. With hydrogen on the faces, the levels depend on which of several nearly tied arrangements is lowest. In 33 of our first 94 watered films with several forms, those within 0.1 eV of each other differed by over 0.5 eV in the vacuum's step, and by up to 1.9 eV, or 30% of an ionisation energy. One-shot gaps are wider than self-consistent ones by 10% in TiO2, 32% in CeO2, and within 5% of them in our other compounds that had both."], "members": [{"member": "n = 1", "note": "The bare film that its change counts from is only metastable, 0.40 J/m² over one that has left the phase, in r²SCAN+rVV10.", "r²SCAN+rVV10": 6.88, "one-shot HSE06": 7.63, "HSE06": 7.66}, {"member": "n = 2", "note": "The bare film that its change counts from is only metastable, 0.40 J/m² over one that has left the phase, in r²SCAN+rVV10.", "r²SCAN+rVV10": 7.22, "one-shot HSE06": 7.97, "HSE06": 8.01}, {"member": "n = 3", "note": "The bare film that its change counts from is only metastable, 0.40 J/m² over one that has left the phase, in r²SCAN+rVV10. Some of its molecules are on no cation, and its levels depend on how those are turned, so they aren't compared."}, {"member": "n = 4", "note": "The bare film that its change counts from is only metastable, 0.40 J/m² over one that has left the phase, in r²SCAN+rVV10. Some of its molecules are on no cation, and its levels depend on how those are turned, so they aren't compared."}], "agreement": {"margin": 0.05, "all methods": {"on_each_member's_sign": {"agree": 2, "disagree": 0}, "on_each_pair's_order": {"agree": 1, "disagree": 0}}, "one-shot HSE06 against r²SCAN+rVV10": {"on_each_member's_sign": {"agree": 2, "disagree": 0}, "on_each_pair's_order": {"agree": 1, "disagree": 0}, "mean_difference": 0.75, "mean_absolute_difference_as_percent_of_the_mean_size": 10.6, "mean_absolute_difference_in_changes_between_members_as_percent_of_their_mean_size": 0.0}, "HSE06 against r²SCAN+rVV10": {"on_each_member's_sign": {"agree": 2, "disagree": 0}, "on_each_pair's_order": {"agree": 1, "disagree": 0}, "mean_difference": 0.785, "mean_absolute_difference_as_percent_of_the_mean_size": 11.1, "mean_absolute_difference_in_changes_between_members_as_percent_of_their_mean_size": 2.9}}}, {"quantity": "the energy of the change from the bare film, against free H2O at 0 K, in eV for each (H2O taken up)", "methods_and_checks": ["Single points, in VASP unless another code is named, on r²SCAN+rVV10 structures that the learned potential PET-MAD searched, at 0 K with static nuclei. One-shot HSE06 is HSE06's energy and levels on r²SCAN+rVV10's orbitals, without self-consistency. r²SCAN+rVV10's adsorption energies of water, with no vibrations, against 10 heats measured on oxides' powders: 39% off on average (our mark is 25%), and 10 are too large in size; the changes between them are 59% off (mark 50%), and 26 of 33 go the right way. This missed our marks. r²SCAN+rVV10's adsorption energies of water and ammonia, with no vibrations, against 6 from thermal desorption off single faces of TiO2 and MgO: 24% off on average (our mark is 25%), and 5 are too large in size; the changes between them are 40% off (mark 50%), and 6 of 6 go the right way. This met our marks. r²SCAN+rVV10's surface energies with water, against 7 measured on powders: 62% off on average (our mark is 25%), and 0 are too large in size; the changes between them are 92% off (mark 50%), and 13 of 17 go the right way. This missed our marks. A search with twice the effort, from another seed, found a lower form, by over 0.02 J/m², in 3 of 34 films with an ending or moved ions that keep their phase. The largest gain was 0.09 J/m², or 8% of their mean surface energy. The records give the forms so found, but a film with no such start may have missed as much."], "members": [{"member": "n = 1", "note": "The bare film that its change counts from is only metastable, 0.40 J/m² over one that has left the phase, in r²SCAN+rVV10.", "r²SCAN+rVV10": -2.04, "r²SCAN": -1.897, "PBEsol": -1.828, "LDA": -2.227, "one-shot HSE06": -1.74, "HSE06": -1.74}, {"member": "n = 2", "note": "The bare film that its change counts from is only metastable, 0.40 J/m² over one that has left the phase, in r²SCAN+rVV10.", "r²SCAN+rVV10": -1.935, "r²SCAN": -1.769, "PBEsol": -1.651, "LDA": -2.073, "one-shot HSE06": -1.569, "HSE06": -1.569}, {"member": "n = 3", "note": "The bare film that its change counts from is only metastable, 0.40 J/m² over one that has left the phase, in r²SCAN+rVV10. Some of its molecules are on no cation, and its levels depend on how those are turned, so they aren't compared.", "r²SCAN+rVV10": -1.519, "r²SCAN": -1.37, "PBEsol": -1.317, "LDA": -1.697, "one-shot HSE06": -1.195, "HSE06": -1.197}, {"member": "n = 4", "note": "The bare film that its change counts from is only metastable, 0.40 J/m² over one that has left the phase, in r²SCAN+rVV10. Some of its molecules are on no cation, and its levels depend on how those are turned, so they aren't compared.", "r²SCAN+rVV10": -1.342, "r²SCAN": -1.2, "PBEsol": -1.199, "LDA": -1.595, "one-shot HSE06": -1.032, "HSE06": -1.036}], "agreement": {"margin": 0.03, "all methods": {"on_each_member's_sign": {"agree": 4, "disagree": 0}, "on_each_pair's_order": {"agree": 6, "disagree": 0}}, "r²SCAN against r²SCAN+rVV10": {"on_each_member's_sign": {"agree": 4, "disagree": 0}, "on_each_pair's_order": {"agree": 6, "disagree": 0}, "mean_difference": 0.15, "mean_absolute_difference_as_percent_of_the_mean_size": 8.8, "mean_absolute_difference_in_changes_between_members_as_percent_of_their_mean_size": 3.1}, "PBEsol against r²SCAN+rVV10": {"on_each_member's_sign": {"agree": 4, "disagree": 0}, "on_each_pair's_order": {"agree": 6, "disagree": 0}, "mean_difference": 0.21, "mean_absolute_difference_as_percent_of_the_mean_size": 12.3, "mean_absolute_difference_in_changes_between_members_as_percent_of_their_mean_size": 17.3}, "LDA against r²SCAN+rVV10": {"on_each_member's_sign": {"agree": 4, "disagree": 0}, "on_each_pair's_order": {"agree": 6, "disagree": 0}, "mean_difference": -0.189, "mean_absolute_difference_as_percent_of_the_mean_size": 11.1, "mean_absolute_difference_in_changes_between_members_as_percent_of_their_mean_size": 14.1}, "one-shot HSE06 against r²SCAN+rVV10": {"on_each_member's_sign": {"agree": 4, "disagree": 0}, "on_each_pair's_order": {"agree": 6, "disagree": 0}, "mean_difference": 0.325, "mean_absolute_difference_as_percent_of_the_mean_size": 19.0, "mean_absolute_difference_in_changes_between_members_as_percent_of_their_mean_size": 8.4}, "HSE06 against r²SCAN+rVV10": {"on_each_member's_sign": {"agree": 4, "disagree": 0}, "on_each_pair's_order": {"agree": 6, "disagree": 0}, "mean_difference": 0.324, "mean_absolute_difference_as_percent_of_the_mean_size": 18.9, "mean_absolute_difference_in_changes_between_members_as_percent_of_their_mean_size": 8.5}}}, {"quantity": "the mean surface stress, in N/m", "methods_and_checks": ["Single points, in VASP unless another code is named, on r²SCAN+rVV10 structures that the learned potential PET-MAD searched, at 0 K with static nuclei. One-shot HSE06 is HSE06's energy and levels on r²SCAN+rVV10's orbitals, without self-consistency. It hasn't been checked against measurements. A search with twice the effort, from another seed, found a lower form, by over 0.02 J/m², in 3 of 34 films with an ending or moved ions that keep their phase. The largest gain was 0.09 J/m², or 8% of their mean surface energy. The records give the forms so found, but a film with no such start may have missed as much."], "members": [{"member": "n = 1", "note": "The bare film that its change counts from is only metastable, 0.40 J/m² over one that has left the phase, in r²SCAN+rVV10.", "r²SCAN+rVV10": -0.82}, {"member": "n = 2", "note": "The bare film that its change counts from is only metastable, 0.40 J/m² over one that has left the phase, in r²SCAN+rVV10.", "r²SCAN+rVV10": -1.39}, {"member": "n = 3", "note": "The bare film that its change counts from is only metastable, 0.40 J/m² over one that has left the phase, in r²SCAN+rVV10. Some of its molecules are on no cation, and its levels depend on how those are turned, so they aren't compared.", "r²SCAN+rVV10": -1.11}, {"member": "n = 4", "note": "The bare film that its change counts from is only metastable, 0.40 J/m² over one that has left the phase, in r²SCAN+rVV10. Some of its molecules are on no cation, and its levels depend on how those are turned, so they aren't compared.", "r²SCAN+rVV10": -2.23}]}, {"quantity": "the polar shift in the film's middle, as a percentage of the crystal's", "methods_and_checks": ["Single points, in VASP unless another code is named, on r²SCAN+rVV10 structures that the learned potential PET-MAD searched, at 0 K with static nuclei. One-shot HSE06 is HSE06's energy and levels on r²SCAN+rVV10's orbitals, without self-consistency. It hasn't been checked against measurements. A search with twice the effort, from another seed, found a lower form, by over 0.02 J/m², in 3 of 34 films with an ending or moved ions that keep their phase. The largest gain was 0.09 J/m², or 8% of their mean surface energy. The records give the forms so found, but a film with no such start may have missed as much. With hydrogen on the faces, the levels depend on which of several nearly tied arrangements is lowest. In 33 of our first 94 watered films with several forms, those within 0.1 eV of each other differed by over 0.5 eV in the vacuum's step, and by up to 1.9 eV, or 30% of an ionisation energy."], "members": [{"member": "n = 1", "note": "The bare film that its change counts from is only metastable, 0.40 J/m² over one that has left the phase, in r²SCAN+rVV10.", "r²SCAN+rVV10": 104.0}, {"member": "n = 2", "note": "The bare film that its change counts from is only metastable, 0.40 J/m² over one that has left the phase, in r²SCAN+rVV10.", "r²SCAN+rVV10": 105.0}, {"member": "n = 3", "note": "The bare film that its change counts from is only metastable, 0.40 J/m² over one that has left the phase, in r²SCAN+rVV10. Some of its molecules are on no cation, and its levels depend on how those are turned, so they aren't compared.", "r²SCAN+rVV10": 105.0}, {"member": "n = 4", "note": "The bare film that its change counts from is only metastable, 0.40 J/m² over one that has left the phase, in r²SCAN+rVV10. Some of its molecules are on no cation, and its levels depend on how those are turned, so they aren't compared.", "r²SCAN+rVV10": 104.0}]}]}